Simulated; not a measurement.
{"formula": "Zn4Si2O7(OH)2·H2O", "space_group": "Imm2", "property": "relaxed structure and ground state", "method": {"name": "vdW-DF-cx", "program": "VASP 6.6.1", "in_general": "The crystal is relaxed with density functional theory in VASP, a plane-wave PAW code, using vdW-DF-cx, a nonlocal van der Waals functional, with spin. DFT starts from a learned potential's guess (PET-MAD or PET-OMat) where that lies near the starting structure, and from the starting structure too where the guess goes far. A few collinear magnetic orders are tried wherever a moment survives, and the relaxation keeps the starting symmetry unless such an order lowers it. All this is at 0 K, for perfectly ordered crystals, without zero-point energy, spin–orbit coupling or a Hubbard U. VASP gives the energies, forces and stresses, and our own optimiser moves the atoms and the cell, with the stress corrected for the finite cutoff."}, "notes": ["Its formula, as written here, counts as 2 formula units."], "structure": {"cell": {"a": 8.456, "b": 10.749, "c": 5.093}, "sites": [["Zn", "8e", 0.2032, 0.1614, 0], ["H", "4c", 0.3784, 0, 0.1775], ["H", "4c", 0.4105, 0, 0.6512], ["Si", "4d", 0, 0.1466, 0.5074], ["O", "2a", 0, 0, 0.5993], ["O", "2b", 0, 0.5, 0.0279], ["O", "4c", 0.3062, 0, 0.0269], ["O", "4d", 0, 0.1646, 0.1892], ["O", "8e", 0.161, 0.2062, 0.6343]], "relaxed_in": "vdW-DF-cx", "starting_structure": "a measured one from the Crystallography Open Database", "before_relaxation": {"space_group": "Imm2", "cell": {"a": 8.367, "b": 10.73, "c": 5.115}, "sites": [["Zn", "8e", 0.2047, 0.1613, 0], ["H", "4c", 0.374, 0, 0.1904], ["H", "4c", 0.4256, 0, 0.6432], ["Si", "4d", 0, 0.1465, 0.5076], ["O", "2a", 0, 0, 0.5912], ["O", "2b", 0, 0.5, 0.0195], ["O", "4c", 0.305, 0, 0.041], ["O", "4d", 0, 0.1669, 0.1938], ["O", "8e", 0.1602, 0.2055, 0.6362]]}}, "values": {"volume_Å3_per_atom": 11.57, "density_g_per_cm3": 3.46, "formation_energy_eV_per_atom": -1.755, "band_gap_eV": 3.31, "least_direct_gap_eV": 3.48, "magnetic_order": "none"}, "measured": ["Measured at an unlisted temperature: a = 8.367 Å, b = 10.730 Å and c = 5.115 Å (Zeitschrift für Kristallographie, 1977; COD 9008269). The relaxed volume is 0.8% larger. In the measured cell, the relaxed fractional coordinates put every atom but H within 0.07 Å of its measured place, and every H within 0.14 Å. A measured place of H is often rough, above all where it was found with X-rays, which hardly see H and put it too near the atom that it is bonded to."], "notes_on_the_results": {"notes": ["Relaxed Zn₄Si₂O₇(OH)₂·H₂O (its formula unit is taken as Zn₂H₂SiO₅): space group Imm2, 20 atoms in the primitive cell, 11.57 Å³ per atom, 3.46 g/cm³", "Neighbours: Zn has 4 O (2 at 1.95, 1 at 1.96 and 1 at 1.97 Å) [ZnO₄ tetrahedron, angles 105 to 112°]. H1 and H2 have 1 O at 0.98 Å, and face 1 O at 2.06 to 2.11 Å (O–H···O 154 to 171°). Si has 4 O (1 at 1.63 and 3 at 1.64 Å) [SiO₄ tetrahedron, angles 105 to 113°]. O1 has 2 Si at 1.64 Å (147° apart). O2 has 2 H at 0.98 Å (101° apart). O3 has 1 H at 0.98 Å and 2 Zn at 1.95 Å (Zn–O–Zn 126°). O4 and O5 have 1 Si at 1.63 to 1.64 Å and 2 Zn at 1.95 to 1.97 Å. The shortest Zn–Si distance is 3.05 Å, Si–Si 3.15 Å and Zn–Zn 3.28 Å.", "Formation energy: −1.755 eV per atom, from hcp Zn (space group P6_3/mmc), H₂ molecules, Si (space group Fd-3m) and O₂ molecules.", "Magnetism: no moments survive from a start with parallel spins.", "Band gap (vdW-DF-cx): 3.31 eV, indirect, from a point near k = (0, 0.85, 0.41) to Γ. The least direct gap is 3.48 eV, at Γ. Here k is in the reciprocal axes of the conventional cell."]}, "run_times": {"this_calculation": ["VASP, vdW-DF-cx single point (20 atoms, 24 k-points, spin-polarised, light settings): 1.7 min on 32 vCPUs (AMD EPYC).", "The learned potential PET-OMat, finite-difference Hessian to precondition DFT's relaxation, 2 runs (20 atoms): 11 s each on 4 vCPUs (AMD EPYC).", "VASP, vdW-DF-cx relaxation, 2 runs (20 atoms): 2.6 min (24 k-points, 5 steps) and 2.7 min (96 k-points, 3 steps) on 32 vCPUs (AMD EPYC).", "VASP, vdW-DF-cx single point with band energies (20 atoms, 45 k-points, bands at 84 k-points): 2.3 min on 32 vCPUs (AMD EPYC).", "Together these used 5.0 vCPU-hours."]}}